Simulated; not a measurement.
{"material": "amorphous La₀.₈Mg₀.₂O₁.₄ on Ga₂AsSb", "family": "amorphous insulators on silicon, germanium and other cubic channels", "design": {"channel": "Ga2AsSb", "host": "La", "guest": "Mg", "share": 0.2, "nitrogen": 0}, "what": "one periodic stack of amorphous La₀.₈Mg₀.₂O₁.₄ and Ga₂AsSb(001), with two interfaces", "formula": "Ga48La44Mg11As20O89Sb20", "method": "A stack is periodic, with two abrupt interfaces on Ga₂AsSb(001), and has no native oxide, interlayer, hydrogen or fixed charge. Both of the channel's faces end in Ga. The insulator has just enough extra anions to take the electrons of the faces' cut bonds. The channel is an unstrained, ordered cell of eight atoms, and not a random alloy. The insulator was melted and quenched between the faces by the learned potential PET-MAD, with every mass set to 25 u, under restraints that keep the channel whole, its back bonds free of anions, the anions apart and the film unpolarised. Then r²SCAN relaxed it for up to about eight steps at one k-point, with the channel's inner planes held, and lined up the two sides by the potentials at their atoms. The insulator's edges are medians over 6 cells of the glass alone, which PET-MAD quenched and r²SCAN relaxed. They are from PBE0 with 1/ε∞ of exact exchange, in one snapshot of PET-MAD's zero-point and 300 K vibrations. The channel's edges are HSE06's at r²SCAN's lattice, with the valence edge raised as spin–orbit coupling raises r²SCAN's. The code is our DFT code, but for the channel's lattice and spin–orbit shift and the glass's ε∞, which are VASP's.", "check_against_measurements": {"summary": "This method failed its check, against internal photoemission from one group on 12 channels and photoemission from seven groups on silicon. Between channels, a change in the insulator's conduction edge over the channel's valence edge was 0.68 eV off (root mean square), where 0.5 was allowed and predicting no change gives 0.70. A change of insulator was 0.69 eV off for electrons, against 0.64, and 0.87 for holes, against 0.92. Without silica, both were about twice as far off as predicting no change. Against internal photoemission, the conduction edges of insulators other than silica lay 0.5 eV too low on silicon, on average, and 0.5 eV too high on germanium. Barriers for holes were 0.7 eV too high on average, and Al₂O₃'s and HfO₂'s on silicon 0.9 to 2.3 eV too high. Nine of the alloy channels weren't compared, SiGe among them. The channel's gap, which the barrier for electrons subtracts, is unchecked, as are the density, the permittivity and the bonds.", "properties": {}}, "caveats": ["The potential feels no long-range field, and it sets where the ions near the interface end up, and so the interface's dipole. Melting eight pairs again in r²SCAN moved their mean barriers by up to 0.7 eV, and the standard errors leave that out.", "A stack has a gap if r²SCAN gives it over 0.3 eV at its one k-point. The others are averaged in, and the mean is unsound if they are the majority.", "By our own rule, a cell is partly crystallised if its cations' strongest Bragg peak is over half a perfect crystal's. Glassy ones have 0.15 to 0.4 of it, and some lie between.", "The hybrid's gaps of these glasses can miss those of real films by about 2 eV either way. Silica's is 9.9 eV against a measured 8.9 (Afanas'ev and Stesmans, 2000)."], "this_stack": {"electron_barrier_ev": 2.869, "hole_barrier_ev": 1.918, "r2scan_gap_at_one_k_point_ev": 0.213}, "mean_of_all_stacks": {"electron_barrier_ev": 2.457, "hole_barrier_ev": 2.331, "percent_with_a_gap": 80.0}, "partly_crystallised": false, "strongest_bragg_peak_of_the_cations": 0.256, "mean_atom_of_the_channel_faces": {"bonds_to_insulator_anions": 1.875, "bonds_to_insulator_cations": 0.188, "bonds_along_the_face": 0.125, "share_with_under_four_bonds": 0.0}, "largest_force_left_ev_angstrom": 0.086, "quench_ps": 13.8, "structure_from_learned_potential": {"lattice_angstrom": [[11.814, 0.0, 0.0], [0.0, 11.814, 0.0], [0.0, 0.0, 34.263]], "sites_fractional": [["Ga", 0.983, 0.9548, 0.4354], ["Ga", 0.2655, 0.2866, 0.435], ["Ga", 0.0239, 0.5021, 0.4266], ["Ga", 0.2074, 0.7303, 0.4286], ["Ga", 0.5522, 0.0652, 0.4252], ["Ga", 0.6989, 0.2147, 0.4232], ["Ga", 0.4961, 0.4716, 0.4286], ["Ga", 0.7357, 0.7914, 0.4304], ["As", 0.1364, 0.3792, 0.385], ["Sb", 0.3623, 0.1263, 0.3905], ["As", 0.11, 0.8646, 0.3857], ["Sb", 0.3771, 0.6275, 0.3912], ["As", 0.618, 0.3667, 0.382], ["Sb", 0.8826, 0.1225, 0.392], ["As", 0.6171, 0.8926, 0.3854], ["Sb", 0.8579, 0.6236, 0.3927], ["Ga", 0.0121, 0.2497, 0.346], ["Ga", 0.2354, 0.9964, 0.3462], ["Ga", 0.9956, 0.7381, 0.3452], ["Ga", 0.248, 0.5068, 0.3441], ["Ga", 0.4978, 0.2418, 0.3436], ["Ga", 0.7472, 0.0058, 0.3447], ["Ga", 0.5086, 0.7505, 0.3457], ["Ga", 0.7382, 0.4985, 0.345], ["As", 0.125, 0.125, 0.3017], ["Sb", 0.375, 0.375, 0.3017], ["As", 0.125, 0.625, 0.3017], ["Sb", 0.375, 0.875, 0.3017], ["As", 0.625, 0.125, 0.3017], ["Sb", 0.875, 0.375, 0.3017], ["As", 0.625, 0.625, 0.3017], ["Sb", 0.875, 0.875, 0.3017], ["Ga", 0.0087, 0.0, 0.2586], ["Ga", 0.2413, 0.25, 0.2586], ["Ga", 0.0087, 0.5, 0.2586], ["Ga", 0.2413, 0.75, 0.2586], ["Ga", 0.5087, 0.0, 0.2586], ["Ga", 0.7413, 0.25, 0.2586], ["Ga", 0.5087, 0.5, 0.2586], ["Ga", 0.7413, 0.75, 0.2586], ["As", 0.125, 0.375, 0.2155], ["Sb", 0.375, 0.125, 0.2155], ["As", 0.125, 0.875, 0.2155], ["Sb", 0.375, 0.625, 0.2155], ["As", 0.625, 0.375, 0.2155], ["Sb", 0.875, 0.125, 0.2155], ["As", 0.625, 0.875, 0.2155], ["Sb", 0.875, 0.625, 0.2155], ["Ga", 0.0087, 0.25, 0.1724], ["Ga", 0.2413, 0.0, 0.1724], ["Ga", 0.0087, 0.75, 0.1724], ["Ga", 0.2413, 0.5, 0.1724], ["Ga", 0.5087, 0.25, 0.1724], ["Ga", 0.7413, 0.0, 0.1724], ["Ga", 0.5087, 0.75, 0.1724], ["Ga", 0.7413, 0.5, 0.1724], ["As", 0.125, 0.125, 0.1293], ["Sb", 0.375, 0.375, 0.1293], ["As", 0.125, 0.625, 0.1293], ["Sb", 0.375, 0.875, 0.1293], ["As", 0.625, 0.125, 0.1293], ["Sb", 0.875, 0.375, 0.1293], ["As", 0.625, 0.625, 0.1293], ["Sb", 0.875, 0.875, 0.1293], ["Ga", 0.0141, 0.9958, 0.086], ["Ga", 0.2434, 0.2489, 0.0847], ["Ga", 0.0022, 0.5074, 0.0842], ["Ga", 0.247, 0.7439, 0.0867], ["Ga", 0.5062, 0.0079, 0.086], ["Ga", 0.749, 0.2412, 0.086], ["Ga", 0.5129, 0.4965, 0.0857], ["Ga", 0.7451, 0.7465, 0.0843], ["As", 0.127, 0.381, 0.0437], ["Sb", 0.383, 0.1334, 0.0376], ["As", 0.1389, 0.8732, 0.0434], ["Sb", 0.3869, 0.6268, 0.0411], ["As", 0.6352, 0.368, 0.0427], ["Sb", 0.883, 0.1162, 0.0403], ["As", 0.6334, 0.8898, 0.0452], ["Sb", 0.8732, 0.6288, 0.0344], ["Ga", 0.9974, 0.2707, 0.0025], ["Ga", 0.2803, 0.9688, 0.9992], ["Ga", 0.0381, 0.7469, 0.9976], ["Ga", 0.2281, 0.5181, 0.0009], ["Ga", 0.5477, 0.2365, 0.9944], ["Ga", 0.7305, 0.014, 0.9954], ["Ga", 0.5051, 0.7881, 0.0041], ["Ga", 0.7698, 0.4567, 0.9959], ["O", 0.1269, 0.6233, 0.982], ["O", 0.6975, 0.4677, 0.9472], ["La", 0.1744, 0.3533, 0.9143], ["O", 0.7365, 0.9707, 0.8136], ["O", 0.2768, 0.9506, 0.5347], ["O", 0.4114, 0.7865, 0.8227], ["La", 0.3585, 0.5943, 0.8437], ["O", 0.9103, 0.2689, 0.729], ["O", 0.8643, 0.3263, 0.5372], ["La", 0.0393, 0.0117, 0.9378], ["O", 0.9651, 0.5639, 0.7696], ["O", 0.3235, 0.4073, 0.6177], ["La", 0.5857, 0.6307, 0.5247], ["O", 0.2222, 0.6319, 0.782], ["O", 0.9849, 0.6924, 0.6419], ["O", 0.2413, 0.1439, 0.6102], ["O", 0.25, 0.7347, 0.8872], ["La", 0.3388, 0.7887, 0.7564], ["O", 0.7227, 0.7582, 0.694], ["O", 0.1865, 0.2503, 0.4794], ["O", 0.5309, 0.8362, 0.55], ["La", 0.7273, 0.0946, 0.7581], ["O", 0.7821, 0.9593, 0.9478], ["O", 0.6228, 0.4176, 0.5396], ["Mg", 0.6384, 0.8394, 0.5956], ["La", 0.3347, 0.7855, 0.5815], ["O", 0.5883, 0.5119, 0.4686], ["La", 0.7388, 0.5907, 0.652], ["O", 0.1921, 0.8635, 0.7106], ["La", 0.1562, 0.682, 0.6772], ["O", 0.5104, 0.3059, 0.9471], ["O", 0.0421, 0.8255, 0.806], ["O", 0.3239, 0.2474, 0.7876], ["Mg", 0.9114, 0.3086, 0.9294], ["O", 0.0419, 0.2233, 0.9518], ["La", 0.0358, 0.4732, 0.8264], ["La", 0.4033, 0.1137, 0.9201], ["O", 0.8845, 0.0028, 0.7183], ["La", 0.2052, 0.8792, 0.8458], ["La", 0.6864, 0.472, 0.7997], ["O", 0.1559, 0.7352, 0.5479], ["O", 0.9803, 0.4568, 0.913], ["La", 0.5428, 0.9539, 0.8334], ["O", 0.5961, 0.9648, 0.6301], ["O", 0.3931, 0.8749, 0.9786], ["O", 0.5856, 0.2145, 0.624], ["O", 0.1736, 0.4978, 0.6978], ["O", 0.2398, 0.9889, 0.7875], ["La", 0.2398, 0.3082, 0.6606], ["La", 0.2917, 0.4424, 0.7557], ["La", 0.422, 0.5467, 0.6487], ["Mg", 0.8334, 0.6612, 0.7437], ["O", 0.6252, 0.1145, 0.9711], ["O", 0.5737, 0.7315, 0.9594], ["O", 0.1982, 0.4978, 0.8682], ["O", 0.1253, 0.6054, 0.4489], ["O", 0.8066, 0.8542, 0.6011], ["La", 0.7925, 0.4541, 0.4941], ["La", 0.9677, 0.6748, 0.5736], ["O", 0.6299, 0.4112, 0.8633], ["O", 0.7011, 0.2688, 0.7916], ["O", 0.429, 0.1869, 0.5466], ["La", 0.1984, 0.006, 0.6605], ["O", 0.96, 0.851, 0.5341], ["O", 0.8489, 0.4182, 0.8345], ["La", 0.884, 0.8462, 0.6722], ["La", 0.8006, 0.538, 0.892], ["O", 0.7156, 0.2719, 0.4725], ["O", 0.61, 0.4435, 0.6458], ["O", 0.4656, 0.9234, 0.7348], ["O", 0.3674, 0.9804, 0.8736], ["La", 0.3648, 0.0936, 0.7464], ["O", 0.7597, 0.7262, 0.89], ["O", 0.8105, 0.6375, 0.5263], ["O", 0.4004, 0.6899, 0.7014], ["O", 0.3529, 0.9171, 0.632], ["O", 0.4996, 0.0567, 0.4755], ["O", 0.0946, 0.0168, 0.876], ["Mg", 0.0506, 0.2215, 0.7531], ["La", 0.2381, 0.1428, 0.54], ["La", 0.8473, 0.7905, 0.8344], ["Mg", 0.6957, 0.8216, 0.9299], ["O", 0.0277, 0.8119, 0.9484], ["O", 0.6665, 0.771, 0.478], ["La", 0.5269, 0.2773, 0.5004], ["O", 0.9752, 0.7587, 0.7271], ["Mg", 0.0638, 0.6919, 0.7729], ["O", 0.962, 0.4037, 0.4619], ["La", 0.9787, 0.446, 0.7154], ["O", 0.965, 0.6414, 0.8602], ["O", 0.5699, 0.7008, 0.6234], ["O", 0.011, 0.9869, 0.6374], ["O", 0.2477, 0.7989, 0.4737], ["O", 0.3937, 0.3676, 0.4529], ["La", 0.4397, 0.0927, 0.6104], ["O", 0.3935, 0.1592, 0.6781], ["O", 0.5252, 0.1062, 0.7875], ["O", 0.4607, 0.6108, 0.8996], ["O", 0.3092, 0.2382, 0.8803], ["O", 0.272, 0.6618, 0.6254], ["La", 0.926, 0.1603, 0.6753], ["O", 0.697, 0.1471, 0.6937], ["La", 0.923, 0.0034, 0.5781], ["O", 0.0699, 0.5095, 0.5516], ["O", 0.2914, 0.465, 0.9551], ["O", 0.0538, 0.0122, 0.4781], ["La", 0.5345, 0.8325, 0.6796], ["O", 0.4627, 0.463, 0.7992], ["La", 0.9865, 0.2183, 0.4872], ["O", 0.1268, 0.1264, 0.7119], ["La", 0.7105, 0.3383, 0.5914], ["O", 0.228, 0.0278, 0.9528], ["La", 0.0914, 0.6409, 0.9126], ["O", 0.0418, 0.1728, 0.5489], ["O", 0.7913, 0.2171, 0.9031], ["La", 0.8597, 0.2228, 0.8377], ["O", 0.7541, 0.664, 0.7951], ["O", 0.7959, 0.5269, 0.7109], ["La", 0.5558, 0.2907, 0.6855], ["La", 0.0019, 0.3594, 0.5855], ["O", 0.399, 0.3999, 0.7006], ["O", 0.1107, 0.3647, 0.7694], ["La", 0.4933, 0.2718, 0.827], ["O", 0.8227, 0.1511, 0.6127], ["La", 0.4958, 0.5139, 0.9527], ["O", 0.8741, 0.3497, 0.9828], ["Mg", 0.6835, 0.0692, 0.9159], ["O", 0.5666, 0.1576, 0.8808], ["O", 0.0039, 0.1242, 0.7953], ["Mg", 0.8304, 0.7903, 0.5033], ["Mg", 0.1289, 0.8717, 0.5115], ["La", 0.0484, 0.9547, 0.7545], ["O", 0.034, 0.3167, 0.6521], ["Mg", 0.6889, 0.0937, 0.6401], ["La", 0.2143, 0.5837, 0.5143], ["O", 0.5896, 0.9236, 0.9004], ["O", 0.8678, 0.8576, 0.4508], ["Mg", 0.6403, 0.3025, 0.9076], ["O", 0.0453, 0.2821, 0.8593], ["La", 0.4323, 0.8867, 0.4954], ["La", 0.426, 0.8047, 0.914], ["O", 0.8463, 0.4777, 0.6066], ["O", 0.3943, 0.65, 0.5278], ["La", 0.1774, 0.1632, 0.8324]]}, "structure_after_r2scan": {"lattice_angstrom": [[11.814, 0.0, 0.0], [0.0, 11.814, 0.0], [0.0, 0.0, 34.263]], "sites_fractional": [["Ga", 0.9805, 0.955, 0.4383], ["Ga", 0.2611, 0.2907, 0.4386], ["Ga", 0.0221, 0.5022, 0.4291], ["Ga", 0.2069, 0.7307, 0.4308], ["Ga", 0.5563, 0.0693, 0.4261], ["Ga", 0.7023, 0.2196, 0.4243], ["Ga", 0.4936, 0.4711, 0.4304], ["Ga", 0.7308, 0.7944, 0.4318], ["As", 0.1349, 0.3794, 0.3856], ["Sb", 0.3572, 0.1303, 0.391], ["As", 0.1087, 0.8652, 0.3874], ["Sb", 0.3768, 0.6284, 0.3925], ["As", 0.6159, 0.3692, 0.3825], ["Sb", 0.8829, 0.1221, 0.3924], ["As", 0.6138, 0.8936, 0.3848], ["Sb", 0.858, 0.626, 0.3933], ["Ga", 0.0121, 0.2484, 0.3469], ["Ga", 0.2341, 0.9952, 0.3474], ["Ga", 0.9967, 0.7389, 0.3462], ["Ga", 0.2487, 0.507, 0.3453], ["Ga", 0.4986, 0.2406, 0.3446], ["Ga", 0.7471, 0.0056, 0.3454], ["Ga", 0.508, 0.749, 0.3461], ["Ga", 0.7386, 0.4996, 0.3459], ["As", 0.125, 0.125, 0.3017], ["Sb", 0.375, 0.375, 0.3017], ["As", 0.125, 0.625, 0.3017], ["Sb", 0.375, 0.875, 0.3017], ["As", 0.625, 0.125, 0.3017], ["Sb", 0.875, 0.375, 0.3017], ["As", 0.625, 0.625, 0.3017], ["Sb", 0.875, 0.875, 0.3017], ["Ga", 0.0087, 0.0, 0.2586], ["Ga", 0.2413, 0.25, 0.2586], ["Ga", 0.0087, 0.5, 0.2586], ["Ga", 0.2413, 0.75, 0.2586], ["Ga", 0.5087, 0.0, 0.2586], ["Ga", 0.7413, 0.25, 0.2586], ["Ga", 0.5087, 0.5, 0.2586], ["Ga", 0.7413, 0.75, 0.2586], ["As", 0.125, 0.375, 0.2155], ["Sb", 0.375, 0.125, 0.2155], ["As", 0.125, 0.875, 0.2155], ["Sb", 0.375, 0.625, 0.2155], ["As", 0.625, 0.375, 0.2155], ["Sb", 0.875, 0.125, 0.2155], ["As", 0.625, 0.875, 0.2155], ["Sb", 0.875, 0.625, 0.2155], ["Ga", 0.0087, 0.25, 0.1724], ["Ga", 0.2413, 0.0, 0.1724], ["Ga", 0.0087, 0.75, 0.1724], ["Ga", 0.2413, 0.5, 0.1724], ["Ga", 0.5087, 0.25, 0.1724], ["Ga", 0.7413, 0.0, 0.1724], ["Ga", 0.5087, 0.75, 0.1724], ["Ga", 0.7413, 0.5, 0.1724], ["As", 0.125, 0.125, 0.1293], ["Sb", 0.375, 0.375, 0.1293], ["As", 0.125, 0.625, 0.1293], ["Sb", 0.375, 0.875, 0.1293], ["As", 0.625, 0.125, 0.1293], ["Sb", 0.875, 0.375, 0.1293], ["As", 0.625, 0.625, 0.1293], ["Sb", 0.875, 0.875, 0.1293], ["Ga", 0.0151, 0.9948, 0.0867], ["Ga", 0.2436, 0.2484, 0.085], ["Ga", 0.0026, 0.5074, 0.0846], ["Ga", 0.2474, 0.7436, 0.0871], ["Ga", 0.5065, 0.0078, 0.0861], ["Ga", 0.7483, 0.2411, 0.0864], ["Ga", 0.5135, 0.4956, 0.0862], ["Ga", 0.7445, 0.7465, 0.0846], ["As", 0.1282, 0.3815, 0.0455], ["Sb", 0.3829, 0.1332, 0.0388], ["As", 0.1395, 0.8743, 0.0455], ["Sb", 0.3865, 0.6253, 0.0427], ["As", 0.6331, 0.3676, 0.0447], ["Sb", 0.8813, 0.1136, 0.0422], ["As", 0.6329, 0.8884, 0.0465], ["Sb", 0.8739, 0.63, 0.0359], ["Ga", 0.9973, 0.2692, 0.0061], ["Ga", 0.28, 0.9686, 0.001], ["Ga", 0.0395, 0.7487, 0.0001], ["Ga", 0.2292, 0.5172, 0.002], ["Ga", 0.546, 0.2372, 0.9958], ["Ga", 0.7302, 0.0127, 0.9967], ["Ga", 0.5044, 0.785, 0.0053], ["Ga", 0.769, 0.4584, 0.9992], ["O", 0.1275, 0.6249, 0.9859], ["O", 0.7, 0.4718, 0.9513], ["La", 0.1662, 0.352, 0.9152], ["O", 0.7353, 0.9641, 0.815], ["O", 0.2773, 0.9498, 0.5372], ["O", 0.4031, 0.7819, 0.8236], ["La", 0.3537, 0.5926, 0.8442], ["O", 0.8992, 0.2608, 0.7298], ["O", 0.8585, 0.323, 0.5395], ["La", 0.0395, 0.0126, 0.9373], ["O", 0.9568, 0.5575, 0.7701], ["O", 0.3034, 0.4053, 0.618], ["La", 0.5768, 0.6286, 0.5261], ["O", 0.2125, 0.6213, 0.785], ["O", 0.9689, 0.6803, 0.6442], ["O", 0.2386, 0.1348, 0.6111], ["O", 0.2438, 0.7412, 0.89], ["La", 0.3325, 0.7737, 0.7561], ["O", 0.7163, 0.7501, 0.6964], ["O", 0.1811, 0.2553, 0.4822], ["O", 0.5267, 0.8331, 0.5513], ["La", 0.7382, 0.0993, 0.7596], ["O", 0.7787, 0.9584, 0.9496], ["O", 0.6178, 0.4174, 0.5411], ["Mg", 0.6362, 0.8312, 0.5966], ["La", 0.331, 0.7819, 0.5827], ["O", 0.5876, 0.511, 0.4696], ["La", 0.7309, 0.5828, 0.6532], ["O", 0.1867, 0.8539, 0.7125], ["La", 0.1429, 0.6741, 0.6776], ["O", 0.5108, 0.3063, 0.9493], ["O", 0.0399, 0.8206, 0.8063], ["O", 0.3289, 0.2444, 0.7865], ["Mg", 0.9035, 0.311, 0.9344], ["O", 0.037, 0.223, 0.9557], ["La", 0.0339, 0.474, 0.8267], ["La", 0.3976, 0.1171, 0.9178], ["O", 0.8801, 0.9983, 0.7183], ["La", 0.2033, 0.8804, 0.845], ["La", 0.6847, 0.4751, 0.7999], ["O", 0.15, 0.7368, 0.55], ["O", 0.9745, 0.4577, 0.9186], ["La", 0.5418, 0.9454, 0.8314], ["O", 0.5967, 0.9545, 0.6323], ["O", 0.3887, 0.8695, 0.9822], ["O", 0.58, 0.2052, 0.6259], ["O", 0.1598, 0.4938, 0.7013], ["O", 0.2306, 0.9959, 0.788], ["La", 0.233, 0.2985, 0.6615], ["La", 0.2865, 0.4356, 0.756], ["La", 0.413, 0.5395, 0.648], ["Mg", 0.819, 0.6626, 0.7426], ["O", 0.625, 0.1145, 0.975], ["O", 0.573, 0.7307, 0.9612], ["O", 0.1916, 0.5014, 0.8716], ["O", 0.1227, 0.6067, 0.4501], ["O", 0.8051, 0.84, 0.6016], ["La", 0.7892, 0.4551, 0.4971], ["La", 0.9581, 0.6808, 0.5751], ["O", 0.6259, 0.4203, 0.8679], ["O", 0.6958, 0.2718, 0.7953], ["O", 0.4268, 0.1841, 0.5472], ["La", 0.1974, 0.998, 0.6616], ["O", 0.9538, 0.8511, 0.5341], ["O", 0.8452, 0.4209, 0.8369], ["La", 0.8743, 0.8415, 0.6723], ["La", 0.7981, 0.5405, 0.8931], ["O", 0.7177, 0.2669, 0.4746], ["O", 0.6018, 0.4356, 0.6467], ["O", 0.4593, 0.909, 0.7377], ["O", 0.3661, 0.9792, 0.8736], ["La", 0.3668, 0.0844, 0.7471], ["O", 0.7579, 0.7295, 0.8906], ["O", 0.7998, 0.6392, 0.5288], ["O", 0.3988, 0.6759, 0.7033], ["O", 0.3545, 0.9097, 0.6352], ["O", 0.5063, 0.0576, 0.4761], ["O", 0.0932, 0.0185, 0.8763], ["Mg", 0.04, 0.2145, 0.7531], ["La", 0.2327, 0.1403, 0.5415], ["La", 0.8438, 0.7912, 0.8337], ["Mg", 0.691, 0.8224, 0.93], ["O", 0.0259, 0.8161, 0.9524], ["O", 0.6589, 0.7751, 0.4787], ["La", 0.5243, 0.2775, 0.5023], ["O", 0.9654, 0.7551, 0.7281], ["Mg", 0.0555, 0.6863, 0.7726], ["O", 0.9601, 0.4063, 0.4646], ["La", 0.9644, 0.4403, 0.7159], ["O", 0.9641, 0.6417, 0.8628], ["O", 0.5636, 0.6923, 0.6238], ["O", 0.0086, 0.9772, 0.6373], ["O", 0.2467, 0.799, 0.4758], ["O", 0.3916, 0.3679, 0.4548], ["La", 0.4373, 0.0822, 0.6105], ["O", 0.3864, 0.1483, 0.6789], ["O", 0.5267, 0.0999, 0.7885], ["O", 0.4535, 0.6179, 0.9004], ["O", 0.3004, 0.2399, 0.8801], ["O", 0.2647, 0.6622, 0.6278], ["La", 0.9242, 0.1531, 0.6747], ["O", 0.6885, 0.1415, 0.6968], ["La", 0.9189, 0.001, 0.5786], ["O", 0.0573, 0.5138, 0.5536], ["O", 0.29, 0.4604, 0.9574], ["O", 0.0524, 0.0122, 0.4806], ["La", 0.5269, 0.8243, 0.6804], ["O", 0.4586, 0.4623, 0.8002], ["La", 0.9775, 0.2191, 0.4903], ["O", 0.1192, 0.1205, 0.7124], ["La", 0.7032, 0.3304, 0.5929], ["O", 0.2282, 0.0286, 0.9554], ["La", 0.0892, 0.6419, 0.9142], ["O", 0.0362, 0.171, 0.5513], ["O", 0.7886, 0.2177, 0.9068], ["La", 0.8574, 0.2253, 0.8408], ["O", 0.7475, 0.6641, 0.7958], ["O", 0.7818, 0.5199, 0.714], ["La", 0.5482, 0.2843, 0.6867], ["La", 0.9984, 0.3607, 0.5878], ["O", 0.3879, 0.3926, 0.6997], ["O", 0.1094, 0.3482, 0.7745], ["La", 0.4963, 0.2694, 0.8259], ["O", 0.8154, 0.1399, 0.6146], ["La", 0.4969, 0.5143, 0.9501], ["O", 0.8703, 0.3465, 0.9893], ["Mg", 0.6787, 0.0693, 0.917], ["O", 0.5654, 0.1619, 0.8827], ["O", 0.9877, 0.1211, 0.7961], ["Mg", 0.8217, 0.7907, 0.5046], ["Mg", 0.1275, 0.8713, 0.5128], ["La", 0.0436, 0.9493, 0.7545], ["O", 0.028, 0.3114, 0.6541], ["Mg", 0.6826, 0.0864, 0.6433], ["La", 0.2039, 0.583, 0.5169], ["O", 0.5852, 0.9256, 0.9015], ["O", 0.8609, 0.8619, 0.4525], ["Mg", 0.6374, 0.3022, 0.9082], ["O", 0.0417, 0.2842, 0.8616], ["La", 0.4323, 0.8903, 0.4964], ["La", 0.4194, 0.8093, 0.9148], ["O", 0.839, 0.4624, 0.6114], ["O", 0.386, 0.6391, 0.5331], ["La", 0.1722, 0.1724, 0.8288]]}, "definitions": "The barrier for holes is the channel's valence edge less the insulator's, and that for electrons is the insulator's conduction edge less the channel's. By our own rule, the glass's valence edge passes over one filled level for every 20 anions, which in oxides usually puts it 0.2 to 0.7 eV under the highest, and with nitrogen can put it further. Its conduction edge passes over up to as many empty levels that are spread over fewer than ten atoms.", "run_times": ["r²SCAN and HSE06 on the channel's crystal in our DFT code (8 atoms): 91 s on 16 vCPUs (AMD EPYC).", "melt, quench and vibrations of the glass with PET-MAD, 6 runs (96 atoms): 672 to 782 s each on 4 vCPUs (Intel Xeon).", "r²SCAN relaxation of the glass in our DFT code, 6 runs (96 atoms): 94 to 1,003 s each on 16 vCPUs (AMD EPYC).", "levels of the glass in our DFT code, once with HSE06 and twice with dielectric-dependent PBE0, 6 runs (96 atoms): 298 to 543 s each on 16 vCPUs (AMD EPYC, Intel Xeon).", "melt and quench of the insulator on the channel with PET-MAD, 10 runs (232 atoms): 856 to 1,447 s each on 16 vCPUs (AMD EPYC, Intel Xeon).", "r²SCAN relaxation of the stack in our DFT code, 10 runs (232 atoms): 321 to 669 s each on 16 vCPUs (Intel Xeon)."]}